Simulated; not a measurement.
{"formula": "Ta2C", "space_group": "P-3m1", "property": "dilute substitutional solute", "of": {"solute": "Hf", "on_the_site_of": "Ta"}, "method": {"name": "r²SCAN supercell, relaxed in a fixed cell and corrected for its strain", "program": "dft", "known_error": "In pure non-magnetic metals, plain r²SCAN missed 22 measured heats of solution by 0.13 eV on average and up to 0.5, 32 changes of volume by 0.6 Å³ and up to 3.8, with transition metals' the worst, and 18 bindings with a vacancy by 0.07 eV and up to 0.2, and all three heats at saturation were 0.3 to 0.7 eV too high; no compound was checked."}, "notes": ["One atom of Hf took the place of one of Ta in a supercell of 54 atoms that repeats every 9.3 Å, and the atoms were relaxed in the fixed cell.", "No site between the atoms was calculated. Each relaxation kept its starting symmetry, so a lower form with less would have been missed. Zero-point motion and the entropy of vibrations are left out.", "The values leave out spin–orbit coupling."], "caution": "The crystal's structure or ground state is in some doubt; see the notes after the results.", "values": {"replaces": "Ta", "heat_of_solution_from_its_element_eV": -0.71, "chemical_potential_of_the_replaced_atom_for_that_heat_from_its_element_eV": -0.64, "heat_of_solution_at_saturation_eV": 0.09, "change_of_volume_Å3_per_solute_atom": 2.9, "strongest_binding_with_a_neighbouring_vacancy_that_is_not_rare_at_that_chemical_potential_eV": 0.16, "that_vacancy_is_of": "C"}, "structure": {"cell": {"a": 3.11, "c": 4.943}, "sites": [["Ta", "2d", "1/3", "2/3", 0.2534], ["C", "1a", 0, 0, 0]], "relaxed_in": "r²SCAN", "starting_structure": "a measured one from the Crystallography Open Database"}, "ground_state": {"method": "r²SCAN", "program": "dft", "energy_above_hull_meV_per_atom": 0, "magnetic_order": "none"}, "notes_on_the_results": {"notes": ["Its heat of solution on Ta is −0.71 eV, counted from hcp Hf (space group P6_3/mmc), so dissolving it gives off heat. That is for the growth of the host that favours the solute most, with a chemical potential, counted from the element at 0 K, of −0.64 eV for Ta, in equilibrium with solid Ta₄C₃ from our own calculations. At saturation the heat on Ta is 0.09 eV, with chemical potentials, counted from the elements at 0 K, of −0.16 eV for Hf and 0.00 eV for Ta, in equilibrium with elemental Ta and solid Hf₆C₅ from Alexandria. That heat depends on how stable solid Hf₆C₅ really is, for which only a predicted structure was used. The higher that is, the less dissolves there. The other elements' sites weren't calculated, and may be cheaper.", "Relaxing moves the nearest atoms: 3 C by 0.03 Å outwards on average. By the cell's stress and the host's bulk modulus, each atom of Hf would swell the crystal by 2.9 Å³, or 21% of a mean atom's volume. No moment was put on the solute.", "Its binding energy with a vacancy of C at 2.19 Å is 0.16 eV, so they attract. There the Hf, which is on Ta, moves 0.07 Å towards the empty site. With other neighbours it is 0.15 eV for Ta at 3.03 Å, −0.15 eV for Ta at 3.11 Å and −0.28 eV for Ta at 3.08 Å. Each is counted from the solute and the vacancy in cells of their own, with every cell corrected for its strain. A lone vacancy takes 2.69 eV on C and 4.81 eV on Ta, in the growth for which the heat of solution is given. A kind that takes over 0.3 eV more than the cheapest is rare, and its binding doesn't count.", "The remaining notes are on the crystal's structure and ground state.", "Learned potentials relaxed some other structures of this formula and put them higher, and DFT didn't calculate them, so one may still be lower."]}, "run_times": {"this_property": ["Choice of a supercell: 4 s on 16 vCPUs (Intel Xeon).", "r²SCAN single point, 3 runs (3 atoms, 4,374 k-points): 35 to 93 s each on 4 vCPUs, summing to 2.8 min.", "r²SCAN single point, 13 runs: from 26 s (53 atoms, 3×3×3 k-mesh, spin-polarised) to 8.9 min (53 atoms, 243 k-points, spin-polarised) on 16 vCPUs (AMD EPYC), summing to 30 min.", "r²SCAN single point (53 atoms, 243 k-points, spin-polarised): 8.1 min on 32 vCPUs (AMD EPYC).", "r²SCAN relaxation in a fixed cell, 16 runs (3×3×3 k-mesh): from 18 s (54 atoms, 4 steps) to 4.8 min (53 atoms, spin-polarised, 4 steps) on 16 vCPUs (AMD EPYC), summing to 19 min.", "Together these used 17 vCPU-hours.", "Its runs, timed or not, include those on the perfect crystal, but not any shared ones behind its elements' energies and its competing phases."]}}